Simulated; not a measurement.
{"formula": "FeRh18Zn10B8", "space_group": "P4/mbm", "property": "magnetic moments under pressure", "method": {"name": "r²SCAN, from cells of slightly less and more volume with the shape and atoms relaxed, at 0 K", "program": "dft", "known_error": "In our tests of r²SCAN on three strongly magnetic metals, the net moment's fall with pressure was within 12% of the measured one in two of them, but three times too small in YFe₂, and in 29 crystals whose d ln m/d ln V was 1 or more, another meta-GGA found no magnetic order in half, and typically differed by a factor of two in the rest."}, "notes": ["The remaining notes are on the crystal's structure and ground state.", "r²SCAN puts the magnetic metals Cr, Fe and Co too low in energy beside many of their compounds, so one that has been made can seem unstable, most of all where that element is among its competing phases.", "r²SCAN can give a metal moments that are too large, or that the real one lacks, and can choose the wrong order."], "values": {"log_moment_slope_with_log_volume": 0.47, "hydrostatic_bulk_modulus_GPa": 216}, "structure": {"cell": {"a": 17.699, "c": 2.858}, "sites": [["Fe", "2a", 0, 0, 0], ["Rh", "4h", 0.0804, 0.5804, 0.5], ["Rh", "8j", 0.0475, 0.3256, 0.5], ["Rh", "8j", 0.0655, 0.8995, 0.5], ["Rh", "8j", 0.09, 0.7427, 0.5], ["Rh", "8j", 0.1587, 0.2114, 0.5], ["Zn", "4g", 0.2126, 0.7126, 0], ["Zn", "4g", 0.3317, 0.8317, 0], ["Zn", "4g", 0.4495, 0.9495, 0], ["Zn", "8i", 0.0317, 0.1874, 0], ["B", "8i", 0.039, 0.665, 0], ["B", "8i", 0.1245, 0.8318, 0]], "relaxed_in": "r²SCAN", "starting_structure": "a calculated one from the Materials Project"}, "ground_state": {"method": "r²SCAN", "program": "dft", "energy_above_hull_meV_per_atom": 20, "magnetic_order": "ferromagnetic"}, "notes_on_the_results": {"notes": ["With 2% less and more volume (steps of 0.02 in ln V), and the shape and atoms relaxed, in the same magnetic order, the pressure changes by +4.55 and −4.10 GPa, which is a bulk modulus of 216 GPa. Each 1% of volume changes a by 0.37% and c by 0.27%.", "The integral of the spin density's size, which is 0.15 μB per atom, changes by −0.96% when squeezed and by +0.93% when stretched, so d ln m/d ln V is 0.47. The net moment changes by −0.022 and +0.020 μB per formula unit."]}, "run_times": {"this_property": ["r²SCAN relaxation in a fixed cell, 5 runs (74 atoms, 153 k-points, spin-polarised): from 4.7 min (2 steps) to 11 min (4 steps) on 16 vCPUs (Intel Xeon), summing to 38 min."]}}